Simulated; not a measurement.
{"formula": "Y2Sc3Rh2", "space_group": "C2/m", "property": "surface energy and work function", "of": {"face": "(0 0 1)", "termination": "Sc, with Rh at 1.49 Å beneath it as cut"}, "method": {"name": "r²SCAN on a slab", "program": "dft", "known_error": "In our r²SCAN tests on four faces of Fe and Ni, work functions were 0.25 to 1.0 eV too low, and Fe's mean surface energy matched measurement; other magnets' are untested."}, "notes": ["The slab was started in the crystal's magnetic order, and no other was tried at the face.", "The surface stress is rough: in our test on one face of a metal, it went from 0.8 to 1.9 N/m with the mesh and the thickness.", "The slab is bare and stoichiometric. A learned potential (PET-OMat) chose its cut and starting positions, from which r²SCAN relaxed it. A reconstruction may have been missed, and no other thickness was tried."], "caution": "The crystal's structure or ground state is in some doubt; see the notes after the results.", "structure": {"cell": {"a": 11.548, "b": 3.687, "c": 8.504, "beta": 117.33}, "sites": [["Y", "4i", 0.343, 0, 0.2025], ["Sc", "2a", 0, 0, 0], ["Sc", "4i", 0.1226, 0, 0.4334], ["Rh", "4i", 0.3364, 0, 0.7633]], "relaxed_in": "r²SCAN", "starting_structure": "a calculated one from the Alexandria database", "slab": {"atoms": 14, "thickness_A": 15.1, "surface_cell": {"a": 3.69, "b": 6.06, "gamma": 107.7}}}, "values": {"surface_energy_J_per_m2": 1.18, "work_function_eV": 2.99, "tensile_surface_stress_averaged_over_directions_N_per_m": 0.5, "outer_atoms_move_out_from_slab_middle_A": {"Sc": -0.21}}, "ground_state": {"method": "r²SCAN", "program": "dft", "energy_above_hull_meV_per_atom": 27, "magnetic_order": "ferromagnetic", "kind_of_order_is_decided_in_this_method": false}, "notes_on_the_results": {"notes": ["The cut breaks 18.8 Y–Sc (3.47 Å), 14.1 Sc–Sc (3.21 to 3.50 Å) and 9.4 Sc–Rh (2.76 Å) bonds per nm², for the two new faces together.", "Another cut of this face gives 1.19 J/m².", "The remaining notes are on the crystal's structure and ground state.", "The magnetic order is undecided, since a rougher run with opposed spins, which are slight within the atomic spheres, ended near or below parallel spins and wasn't followed up. DFT often gives a metal weak moments that the real one lacks, so this one's may not be real."]}, "run_times": {"this_property": ["The learned potential PET-OMat, first guess at the structure, which DFT may not use (7 atoms): 7 s on 4 vCPUs (AMD EPYC).", "The learned potential PET-OMat, screening and relaxations of candidate slabs, 3 runs (at most 96 atoms): from 24 s (1 face) to 1.8 min (14 faces) on 16 vCPUs, summing to 3.0 min.", "r²SCAN relaxation in a fixed cell (21 atoms, 50 k-points, spin-polarised, cell with vacuum, 6 steps): 15 s on one H100 GPU.", "r²SCAN relaxation in a fixed cell, 5 runs (spin-polarised, cell with vacuum): from 3.2 min (14 atoms, 60 k-points, 5 steps) to 21 min (42 atoms, 30 k-points, 7 steps) on 16 vCPUs (Intel Xeon), summing to 53 min.", "r²SCAN single point, 3 runs (spin-polarised): from 4.2 min (7 atoms, 1,365 k-points) to 15 min (21 atoms, 105 k-points, cell with vacuum) on 4 vCPUs, summing to 29 min.", "r²SCAN single point, 8 runs: from 47 s (7 atoms, 1,512 k-points) to 9.8 min (42 atoms, 60 k-points, spin-polarised, cell with vacuum) on 16 vCPUs (Intel Xeon), summing to 34 min.", "Together these used 26 vCPU-hours and 15 s of an H100.", "These runs were for 5 cuts of its faces together."]}}